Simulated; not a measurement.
{"formula": "Sc10Sn3Sb3", "space_group": "P-62m", "property": "magnetic ground state among collinear orders", "method": {"name": "r²SCAN", "program": "dft", "known_error": "On metals with no moment on V to Ni or in an f shell in our tests, it told rightly whether a magnet has a net moment or is an antiferromagnet in 4 of 7, gave moments to 7 of 18 that have no magnetic order, and made weak magnets' moments several times too large. Its competing phases and elements may have used any of our builds. Put on one zero, their energies agreed within 0.13 meV per atom in nine of ten, but about one magnetic run in fifty ended in another state."}, "notes": ["The moments are spins alone, and a site's is that within a sphere whose radius is about 0.4 of its atom's shortest bond.", "A label such as Sc3 counts that element's sites, in the structure's order.", "The values with spin–orbit coupling rest on a further run, with no atom moved and the spins started along c. All the others leave it out."], "caution": "Some of these results are doubtful; see the notes after them.", "structure": {"cell": {"a": 8.441, "c": 5.992}, "sites": [["Sc", "3f", 0.2404, 0, 0], ["Sc", "3g", 0.759, 0, 0.5], ["Sc", "4h", "1/3", "2/3", 0.25], ["Sn", "3f", 0.6097, 0, 0], ["Sb", "3g", 0.3898, 0, 0.5]], "relaxed_in": "r²SCAN", "starting_structure": "a calculated one from the Alexandria database"}, "values": {"magnetic_order": "antiferromagnetic", "kind_of_order_is_decided_in_this_method": true, "net_moment_μB_per_formula_unit": 0.0, "site_moments_μB": {"Sc3": [0.21, -0.21]}, "with_spin_orbit": {"sizes_of_spin_moments_μB": {"Sc": {"from": 0.0, "to": 0.22}}}, "without_it_on_the_same_k_points": {"sizes_of_spin_moments_μB": {"Sc": {"from": 0.0, "to": 0.22}}}, "list_of_orders": [{"order": "the ground state's order (spins opposed in all of the Sc3–Sc3 pairs at 4.87 Å)", "energy_meV_per_magnetic_atom": -2.9}, {"order": "spins opposed in 1/3 of the Sc3–Sc3 pairs at 4.87 Å", "energy_meV_per_magnetic_atom": -2.5}, {"order": "spins opposed in 2/3 of the Sc3–Sc3 pairs at 4.87 Å", "energy_meV_per_magnetic_atom": -1.7}, {"order": "parallel spins", "energy_meV_per_magnetic_atom": 0}]}, "ground_state": {"method": "r²SCAN", "program": "dft", "energy_above_hull_meV_per_atom": 2}, "notes_on_the_results": {"notes": ["By their coarse meshes of k-points, the list's energies can be several meV off.", "Spins are parallel out to 3.00 Å, and opposed in all of the Sc3–Sc3 pairs at 4.87 Å and in all at 5.72 Å. The spins form alternating (100) layers, 2.4 to 4.9 Å apart. DFT often gives a metal weak moments that the real one lacks, so this one's may not be real.", "This is the lowest state found from 18 collinear starts. The list's distances and energies, per magnetic atom, are from rougher runs with fewer k-points, on the structure relaxed from parallel spins. With the full k-points, and relaxed only where that promised a gain, this state lies 4.3 meV per magnetic atom below parallel spins. Relaxing this order promised next to no gain, so its structure is the one to which the parallel start relaxed. The list leaves out the state without moments, which lies at +5.2. The atoms that count as magnetic here are 2/5 of the Sc."]}}